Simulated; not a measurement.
{"formula": "CsCuC2", "space_group": "P4_2/mmc", "property": "electric field gradients and quadrupole couplings", "method": {"name": "r²SCAN", "program": "dft", "known_error": "In our tests on 74 crystals, 83 quadrupole couplings of various elements lay typically 10% from the measured ones, and within 25% four times in five, though small ones can be far off."}, "notes": ["The gradients are for atoms at rest. Vzz is the tensor's principal value of largest size. A coupling is the size of eQVzz/h, for the isotope's tabulated quadrupole moment Q (Stone, IAEA, INDC(NDS)-0833, 2021).", "The remaining notes are on the crystal's structure and ground state.", "In an intermetallic compound, boride, carbide or silicide of a transition metal, the gap in r²SCAN can be too wide as well as too narrow."], "values": {"sites": {"Cs": {"Vzz_1e21_V_per_m2": -6.53, "asymmetry": 0.0, "isotope": "133Cs", "quadrupole_coupling_size_MHz": 0.542, "highest_NQR_line_MHz": 0.116}, "Cu": {"Vzz_1e21_V_per_m2": -18.8, "asymmetry": 0.01, "Vzz_axis": "at right angles to c (towards a neighbouring C)", "isotope": "63Cu", "quadrupole_coupling_size_MHz": 99.9, "highest_NQR_line_MHz": 50.0}, "C": {"Vzz_1e21_V_per_m2": -5.12, "asymmetry": 0.01}}}, "structure": {"cell": {"a": 4.906, "c": 9.311}, "sites": [["Cs", "2e", 0, 0, 0.25], ["Cu", "2b", 0.5, 0.5, 0], ["C", "4k", 0.1271, 0.5, 0.5]], "relaxed_in": "r²SCAN", "starting_structure": "a calculated one from the Materials Cloud three-dimensional crystals database, as copied in the data set Massive Atomic Diversity"}, "ground_state": {"method": "r²SCAN", "program": "dft", "energy_above_hull_meV_per_atom": 265, "magnetic_order": "none"}, "notes_on_the_results": {"notes": ["Among the atoms of Cu, Vzz lies along 2 different directions.", "By Löwdin's projections, Cu's d orbitals hold 9.65 electrons, and dxy + dx²−y² − (dxz + dyz)/2 − dz² is +0.26, with z along the axis of Vzz. These counts move charge from anions to cations, so they compare only between sites with like neighbours, and to about 0.03 electron. A positive imbalance makes Vzz more positive, but uneven p orbitals, which aren't counted, often outweigh it."]}, "run_times": {"this_property": ["r²SCAN single point with electric field gradients (8 atoms, 192 k-points): 9 s on 4 vCPUs (AMD EPYC).", "r²SCAN single point (8 atoms, 192 k-points): 9 s on 4 vCPUs (AMD EPYC).", "Together these used 72 vCPU-seconds."]}}